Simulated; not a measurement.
{"formula": "SnGeSe2", "space_group": "R3m", "property": "Mössbauer parameters", "of": {"nucleus": "119Sn"}, "method": {"name": "r²SCAN+rVV10", "program": "dft", "known_error": "In our tests its isomer shifts missed 27 measured ones by 0.12 mm/s on average, and its splittings were typically a quarter off, and too large for tin(II)."}, "notes": ["The parameters are for atoms at rest. Velocities are for the γ ray of 23.87 keV. The splitting has the sign of eQVzz, for the excited level's tabulated quadrupole moment Q of −132 mb (Stone, IAEA, INDC(NDS)-0833, 2021).", "The isomer shift is against CaSnO₃ or SnO₂, from the density at the nucleus by a straight line that is fitted to the measured shifts of 27 sites. How well it ranks similar crystals hasn't been tested.", "Spin–orbit coupling is left out, which can move the gradients at and beside Sn. In our tests it moved some heavy elements' by next to nothing, and Bi's in Bi₂Se₃ by over half."], "caution": "The crystal's structure or ground state is in some doubt; see the notes after the results.", "structure": {"cell": {"a": 3.911, "c": 24.044}, "sites": [["Sn", "3a", 0, 0, 0], ["Ge", "3a", 0, 0, 0.1741], ["Se", "3a", 0, 0, 0.6009], ["Se", "3a", 0, 0, 0.786]], "relaxed_in": "r²SCAN+rVV10", "starting_structure": "a calculated one from the Alexandria database"}, "values": {"sites": {"Sn": {"isomer_shift_mm_per_s": 3.33, "quadrupole_splitting_mm_per_s": 0.81, "Vzz_1e21_V_per_m2": -9.72, "asymmetry": 0, "Vzz_axis": "along c"}}}, "ground_state": {"method": "r²SCAN+rVV10", "program": "dft", "energy_above_hull_meV_per_atom": 84, "magnetic_order": "none"}, "notes_on_the_results": {"notes": ["By Löwdin's projections, Sn's valence shell holds 1.83 s and 1.87 p electrons, of which the p orbital along the axis of Vzz holds 0.73 electrons, and the two across it 0.57 each on average. These counts move charge from anions to cations, so they compare only between sites with like neighbours, and to about 0.03 electron. In our tests an imbalance of under 0.2 electron followed the gradient poorly. In a few test crystals an s electron was worth about +3.6 mm/s of shift, and a p electron −0.4.", "The remaining notes are on the crystal's structure and ground state.", "Another structure of this formula, one from the Materials Project in space group Pmc2_1, lies 62 meV per atom below the crystal.", "In r²SCAN+rVV10, a gap as narrow as this crystal's is often half the real one, or less."]}, "run_times": {"this_property": ["r²SCAN+rVV10 single point with electric field gradients (4 atoms, 432 k-points): 27 s on 4 vCPUs (Intel Xeon).", "r²SCAN+rVV10 single point (4 atoms, 432 k-points): 27 s on 4 vCPUs (Intel Xeon).", "Together these used 3.6 vCPU-minutes."]}}